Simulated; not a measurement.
{"formula": "TiMo3Ga2C2", "space_group": "P3m1", "property": "optical response and colour of a metal", "method": {"name": "r²SCAN", "program": "dft", "known_error": "In our tests on 21 metals, its reflectance near 633 nm missed the measured one by 4 percentage points in the median, but by 19 to 28 in copper, TiN and AuAl₂, and in an earlier test by 38 in VN."}, "notes": ["The spectrum is that of independent particles, without local fields or spin–orbit coupling. The free electrons' damping isn't calculated, but taken as 0.1 eV. The transitions between bands are smeared by 0.1 eV, and their lifetimes, which would smooth peaks and dips, are left out.", "A reflectance is a flat surface's at normal incidence, and the colour is that of its mirror reflection in daylight. They and ε are means over polarisations. The film is free-standing and has that mean ε, and the sunlight is AM1.5G. The sphere is far smaller than the wavelength, and a value for a range is a mean over photon energy.", "The lowest plasmon is taken as the first energy at which ε₁ rises through zero with an ε₂ under 2, or under 5 if that zero is sharp. The strongest peak of energy loss can lie far higher. Over 8 eV ε₁ often grazes zero, so the plasmon can be many eV wide, and another zero could have counted. Its energy hasn't been tested against measurement."], "structure": {"cell": {"a": 3.052, "c": 13.115}, "sites": [["Ti", "1a", 0, 0, 0], ["Mo", "1a", 0, 0, 0.3251], ["Mo", "1b", "1/3", "2/3", 0.5036], ["Mo", "1b", "1/3", "2/3", 0.8238], ["Ga", "1a", 0, 0, 0.663], ["Ga", "1b", "1/3", "2/3", 0.1643], ["C", "1c", "2/3", "1/3", 0.4139], ["C", "1c", "2/3", "1/3", 0.9136]], "relaxed_in": "r²SCAN", "starting_structure": "a calculated one from the Open Quantum Materials Database"}, "values": {"unscreened_plasma_energy_of_free_electrons_eV": 4.11, "least_unscreened_plasma_energy_over_polarisations_eV": 1.44, "polarisation_of_plasmon_and_onset": "across c", "lowest_plasmon_eV": 21.23, "interband_onset_eV": null, "reflectance_percent": {"450 nm": 49, "550 nm": 49, "633 nm": 49, "650 nm": 50}, "permittivity_at_633_nm": {"ε1": 5.4, "ε2": 17}, "interband_ε2": {"0.5 eV": 39, "0.75 eV": 34, "1 eV": 36, "1.25 eV": 26, "1.5 eV": 25, "2 eV": 17, "3 eV": 17, "5 eV": 11}, "colour_CIELAB": {"L*": 75, "a*": 0, "b*": 0, "C*": 0}, "sunlight_absorbed_by_an_opaque_piece_percent": 45, "daylight_through_a_10_nm_film_percent": 23, "width_of_hyperbolic_range_eV": 0.16, "absorption_of_a_small_sphere_in_water_um2_per_um3": {"400 to 700 nm": 12, "700 to 1350 nm": 4.7}, "mean_interband_ε2_from_800_to_2500_nm": 32}, "ground_state": {"method": "r²SCAN", "program": "dft", "energy_above_hull_meV_per_atom": 69, "magnetic_order": "none"}, "notes_on_the_results": {"notes": ["The free electrons' plasma energy is 4.11 eV (4.9 across c and 1.4 along c). The plasmon is given for light polarised across c, where the crystal conducts best. That polarisation's ε₁ first rises through zero at 0.78 eV, but with an ε₂ of 35 that is too damped to count as a plasmon. The lowest zero that is sharp, or has little loss, is the plasmon at 21.23 eV.", "Up to 8 eV, the mean ε₂ of the transitions between bands has local peaks of 40 at 0.6 eV and 14 at 6.0 eV. For light polarised across c, the ε₂ of the transitions between bands is already over 1 at 0.3 eV, the lowest energy that is looked at, so no onset is given. A clear window, in which it stays under 1 just above the plasmon, is looked for only where the plasmon lies under 5 eV.", "At 633 nm, depending on the polarisation, it reflects 50% across c and 47% along c, a contrast of 3 points.", "The absorption of a small sphere of it in water has no strong, clear peak between 0.5 and 5 eV, but rises to 39 μm² per μm³ by 5 eV. The sphere's plasmon needs ε₁ near −3.5 and a small ε₂.", "From 0.3 eV, the lowest energy that is looked at, to 0.46 eV the crystal is hyperbolic: ε₁ is negative for one polarisation and positive for another, and in both larger in size than ε₂. The loss matters least at 0.34 eV, where ε is −159 + 81i across c and 60 + 36i along c. Its upper end is set by the positive ε₁, and just beyond it ε is 60 + 61i along c."]}, "run_times": {"this_property": ["r²SCAN single point with independent-particle optics (8 atoms, 784 k-points, 100 bands, k·p interpolation between the k-points): 97 s on 4 vCPUs (Intel Xeon)."]}}